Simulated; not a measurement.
{"film": "amorphous In–Ga oxide (In:Ga = 1:2)", "defect": "an oxygen vacancy", "method": "Plane-wave PAW DFT in VASP 6.6.1, with the potentials In_d, Ga_d_GW, Zn, O and H, at 450 eV, in a periodic amorphous cell of about 72 metal atoms, made self-consistent at the one k-point (¼, ¼, ¼). Each run begins with a rough one in PBEsol, which in a charged cell gives a BRMIX warning, as it starts from neutral atoms. Every run is a single point at a structure that r²SCAN relaxed in our DFT code, in a cell that a learned potential had quenched. A defect's structure is a minimum from a search about one site. It needn't be the lowest there, nor its charge the stable one. The cell has one defect for about 100 O, and a uniform background cancels any charge. Its O are matched to the perfect film's by the least movement, which also names any vacant site, and a distance from the defect is from the nearest of that site and its H. The O K edge is the absorption of X-rays by one O's 1s electron, in the dipole approximation, as the mean of three polarisations. The cell is made self-consistent, without spin, with a whole 1s electron or half of one taken from that O and from the cell, in the meta-GGA r²SCAN or LAK. With that density held, the empty levels are found at four special k-points. A line's energy is its level, plus the cost in total energy of the whole hole in the same functional, plus one constant for each method, which puts crystalline ZnO's highest peak at 537.6 eV, the median of seven published spectra, which span 1.1 eV. Lines are Gaussians, 1 eV wide at half height, and there are no vibrations or excitations of a second electron. Everything is for 528 to 548 eV. The edge is where the cross-section first reaches 0.25 Mb, the mean energy is weighted by it, and a peak is a maximum that stands out by 3% of the highest. An initial-state shift is the depth of r²SCAN's 1s level with no hole, less the mean in the perfect cell. For that, the levels of the half of the atoms that lie furthest from the defect are aligned with the perfect cell's. The O is the hydroxyl's, or at a vacancy the one within 4 Å whose level the vacancy changes most, up or down. It's compared with the O at the same site of the perfect film. A film's spectrum would be the mean over all its O. The initial-state shifts aren't corrected for the charged defect's periodic images or background. In, Ga and Zn count as bonded to O within 2.65, 2.35 and 2.5 Å, and to H within 2.45, 2.2 and 2.25, and H to O within 1.3.", "film's_making": "The film is modelled by 8 cubic, periodic and stoichiometric cells of 180 atoms, with no surface and no hydrogen of their own. A learned potential cooled each from a melt, at 10 K/ps from 1,900 to 700 K, at no pressure. r²SCAN relaxed the cells to zero pressure, though a cube keeps a shear stress of about 1 GPa, and aged them: it put a vacancy (neutral, and +2) or a proton at each O, or a hydride beside each metal atom, relaxed, undid that and relaxed again, and kept any form that was over 0.04 eV lower with no O–O or metal–metal bond. A wider search can still find lower ones. A sputtered or ALD film isn't made so, and its structure may differ.", "known_errors": "At three sites in r²SCAN with a whole hole, a 3×3×3 mesh in place of the four k-points changed the cross-section by 1% on average, and moved the edge and peaks by at most 0.1 eV, though a faint peak can come or go. No larger cell was tried, and no second code has repeated a spectrum.", "lab_check": "Six measured peaks of crystalline β-Ga₂O₃, In₂O₃ and Mg(OH)₂ were compared with our nearest ones. On the scale that we had fixed beforehand, from the highest peaks of ZnO and MgO, r²SCAN's with a whole hole were 1.0 eV off on average, or 30% of the peaks' spacing, which misses our bar of 15%. That matched different peaks of MgO, so after seeing the spectra we set the scale here on ZnO alone. On it the miss is 0.5 eV (15%) with a whole hole in either functional, which is no fresh test. Half a hole does as well on the oxides, but gives no separate first peak in the hydroxide. The heights weren't checked, and we found no measured spectrum of a film like these or of a defect.", "series": "O K edges: oxygen vacancies in amorphous In–Ga oxide (In:Ga = 1:2)", "cell": {"name": "cell 2, site 131", "atoms_with_no_defect": "In24 Ga48 O108", "side_Å": 13.1, "film's_density_g/cm³": 5.82}, "charge": "+2", "metals_about_the_vacant_site_in_the_perfect_film": "In2Ga2", "atoms_within_4_Å_of_the_defect_or_described_below,_by_their_numbers_in_this_cell,_xyz_in_Å": "the vacant site: 0.00 0.00 0.00; In 3: 1.73 -0.46 -1.07; O 169: 1.88 0.12 1.04; Ga 37: 0.85 1.36 1.79; Ga 40: -1.40 0.86 -1.83; In 14: -1.00 -2.24 0.26; O 80: 0.11 -0.03 -2.49; O 146: -2.40 0.82 -0.27; O 176: -1.88 -1.38 -1.39; O 155: 0.98 -2.54 -0.54; O 76: -0.22 2.38 -1.56; O 128: -0.27 -1.94 2.11; O 101: -0.61 0.75 2.78; O 93: 0.64 3.02 1.13; O 78: 2.50 1.45 -1.69; Ga 38: -1.36 -0.91 3.18; Ga 64: -0.41 3.60 -0.20; O 106: -2.97 -1.88 1.00; Ga 71: -3.54 -0.83 -0.45; O 77: 3.45 -1.45 -0.14; Ga 59: -3.21 2.28 0.46", "about_this_form": ["A wider search in r²SCAN has since found a lower form at this site and charge."], "O": "atom 80", "is": "the most changed O within 4 Å", "neighbours_(and_how_many_O_each_metal_has)": "Ga at 1.80 Å (4 O), Ga at 1.87 Å (5 O), In at 2.19 Å (6 O)", "from_the_defect_Å": 2.49, "in_the_perfect_film": "Ga at 1.80 Å (5 O), Ga at 1.89 Å (6 O), In at 2.14 Å (6 O)", "moved_from_there_Å": 0.26, "initial-state_shift_in_r²SCAN_eV": 0.18, "of_which_the_change_from_the_perfect_film_eV": 0.83, "absorption_in_the_perfect_film": {"cross-section_in_Mb_at_every_0.5_eV_from_528_eV": {"r²SCAN, whole hole": "0.00 0.00 0.00 0.00 0.00 0.01 0.02 0.06 0.14 0.26 0.42 0.56 0.79 1.06 1.09 0.89 0.72 0.75 0.74 0.69 0.63 0.68 0.80 0.81 0.73 0.66 0.61 0.58 0.58 0.54 0.48 0.42 0.40 0.41 0.41 0.39 0.38 0.36 0.34 0.37 0.41", "r²SCAN, half a hole": "0.00 0.00 0.00 0.00 0.01 0.02 0.05 0.08 0.15 0.25 0.33 0.41 0.61 0.89 1.04 0.95 0.88 0.88 0.86 0.75 0.71 0.79 0.87 0.90 0.89 0.87 0.80 0.77 0.74 0.68 0.63 0.58 0.55 0.54 0.50 0.49 0.47 0.42 0.40 0.43 0.44", "LAK, whole hole": "0.00 0.00 0.00 0.00 0.00 0.01 0.03 0.07 0.15 0.26 0.38 0.51 0.78 1.06 1.08 0.89 0.76 0.75 0.69 0.64 0.58 0.65 0.77 0.79 0.70 0.62 0.57 0.53 0.54 0.52 0.47 0.42 0.39 0.40 0.41 0.41 0.40 0.36 0.34 0.38 0.41"}, "peaks_in_eV_(and_Mb)": {"r²SCAN, whole hole": "534.8 (1.12), 536.7 (0.76), 539.3 (0.82)", "r²SCAN, half a hole": "535.0 (1.04), 539.4 (0.90)", "LAK, whole hole": "534.8 (1.11), 539.3 (0.80)"}, "edge_eV": {"r²SCAN, whole hole": 532.45, "r²SCAN, half a hole": 532.5, "LAK, whole hole": 532.45}, "mean_energy_eV": {"r²SCAN, whole hole": 539.11, "r²SCAN, half a hole": 539.55, "LAK, whole hole": 539.13}}, "absorption_with_the_defect": {"cross-section_in_Mb_at_every_0.5_eV_from_528_eV": {"r²SCAN, whole hole": "0.00 0.00 0.00 0.00 0.00 0.00 0.01 0.04 0.17 0.46 0.89 1.06 0.91 0.92 0.99 0.91 0.76 0.71 0.71 0.65 0.59 0.53 0.48 0.51 0.54 0.51 0.47 0.45 0.45 0.44 0.42 0.42 0.43 0.40 0.36 0.37 0.39 0.43 0.46 0.46 0.43", "r²SCAN, half a hole": "0.00 0.00 0.00 0.00 0.00 0.01 0.03 0.08 0.16 0.32 0.59 0.77 0.89 1.05 1.15 1.05 0.93 0.90 0.85 0.84 0.79 0.68 0.66 0.69 0.65 0.61 0.57 0.57 0.56 0.54 0.50 0.49 0.49 0.45 0.42 0.42 0.46 0.51 0.53 0.51 0.48", "LAK, whole hole": "0.00 0.00 0.00 0.00 0.00 0.00 0.01 0.06 0.22 0.54 0.90 0.95 0.83 0.90 0.99 0.91 0.79 0.72 0.66 0.58 0.55 0.51 0.48 0.49 0.51 0.47 0.44 0.43 0.44 0.43 0.42 0.41 0.41 0.39 0.36 0.37 0.39 0.43 0.46 0.45 0.44"}, "peaks_in_eV_(and_Mb)": {"r²SCAN, whole hole": "533.4 (1.07), 535.0 (0.99), 540.0 (0.54), 547.2 (0.46)", "r²SCAN, half a hole": "535.0 (1.15), 539.4 (0.69), 546.9 (0.53)", "LAK, whole hole": "533.3 (0.98), 535.0 (0.99), 539.9 (0.51)"}, "edge_eV": {"r²SCAN, whole hole": 532.17, "r²SCAN, half a hole": 532.33, "LAK, whole hole": 532.05}, "mean_energy_eV": {"r²SCAN, whole hole": 538.77, "r²SCAN, half a hole": 539.09, "LAK, whole hole": 538.75}}, "change_from_the_perfect_film_eV": {"edge": {"r²SCAN, whole hole": -0.28, "r²SCAN, half a hole": -0.17, "LAK, whole hole": -0.39}, "mean energy": {"r²SCAN, whole hole": -0.34, "r²SCAN, half a hole": -0.46, "LAK, whole hole": -0.37}}, "run_times": ["r²SCAN ground state, with core levels and field gradients, in VASP, 2 runs (179 to 180 atoms): 780 to 871 s each on 16 vCPUs (AMD EPYC).", "r²SCAN single point with a core hole, and its absorption at that density, in VASP, 2 runs (179 to 180 atoms): 2,296 to 2,639 s each on 16 vCPUs (AMD EPYC).", "r²SCAN single point with half a core hole, and its absorption at that density, in VASP, 2 runs (179 to 180 atoms): 2,632 to 2,707 s each on 16 vCPUs (AMD EPYC, Intel Xeon).", "LAK single point with a core hole, and its absorption at that density, in VASP, 2 runs (179 to 180 atoms): 2,912 to 3,464 s each on 16 vCPUs (AMD EPYC).", "LAK ground state, with core levels and field gradients, in VASP, 2 runs (179 to 180 atoms): 791 to 977 s each on 16 vCPUs (AMD EPYC)."]}